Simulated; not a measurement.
{"formula": "NiPdPt4", "space_group": "P4/mmm", "property": "plasma frequency and Fermi velocity", "method": {"name": "r²SCAN", "program": "The DFT code and BoltzTraP2 26.3.1", "known_error": "In our tests on 28 metals, its plasma frequencies missed the measured ones by 13% in the median and were mostly too high, most of all in the magnets Fe and FeSn, at 1.7 and 2.6 times the measured."}, "notes": ["BoltzTraP2 interpolated the bands from 3600 irreducible k-points. The sums over the Fermi surface are at 300 K, without spin–orbit coupling. The plasma frequency is Drude's, unscreened. All electrons are taken to have one mean free path λ, which isn't calculated. Correlations that make electrons heavier are left out.", "These are the figures of the magnetic order that is given, and can change much with that order.", "The remaining notes are on the crystal's structure and ground state.", "r²SCAN can give a metal moments that are too large, or that the real one lacks, and can choose the wrong order."], "caution": "The crystal's structure or ground state is in some doubt; see the notes after the results.", "structure": {"cell": {"a": 2.748, "c": 11.539}, "sites": [["Ni", "1a", 0, 0, 0], ["Pd", "1d", 0.5, 0.5, 0.5], ["Pt", "2g", 0, 0, 0.3266], ["Pt", "2h", 0.5, 0.5, 0.1496]], "relaxed_in": "r²SCAN", "starting_structure": "a calculated one from the Alexandria database"}, "values": {"plasma_frequency_eV": 6.86, "rms_fermi_velocity_1e5_m_per_s": 4.94, "resistivity_times_mean_free_path_1e-16_ohm_m2": 6.14, "lowest_plasma_frequency_eV": 6.12, "highest_plasma_frequency_eV": 7.2, "resistivity_times_mean_free_path_along_best_axis_1e-16_ohm_m2": 5.67, "resistivity_times_mean_free_path_along_worst_axis_1e-16_ohm_m2": 7.35, "spin_polarisation_of_current_percent": 6}, "ground_state": {"method": "r²SCAN", "program": "dft", "energy_above_hull_meV_per_atom": 13, "magnetic_order": "ferromagnetic", "kind_of_order_is_decided_in_this_method": false}, "notes_on_the_results": {"notes": ["The plasma frequency is 7.20 eV in the ab plane and 6.12 along c, with a root mean square of 6.86.", "The resistivity times λ is 5.67 × 10⁻¹⁶ Ω m² in the ab plane and 7.35 along c, with a harmonic mean of 6.14.", "The mean plasma frequency is 5.00 eV for the majority spin and 4.70 eV for the minority spin, which add in squares. In these sums the two spins have 0.34 and 0.74 states per eV and atom, with root-mean-square velocities of 6.43 and 4.08 × 10⁵ m/s. With one relaxation time, the current's spin polarisation is 6%, in favour of the majority spin.", "The remaining notes are on the crystal's structure and ground state.", "The magnetic order is undecided, since the lowest states are too close to rank with confidence."]}, "run_times": {"this_property": ["r²SCAN single point with band energies, 17 runs (6 atoms, 1,296 k-points, spin-polarised): from 14 s (bands at 98 k-points) to 26 s (bands at 515 k-points) on 16 vCPUs (AMD EPYC), summing to 5.6 min.", "BoltzTraP2, band interpolation and Boltzmann transport, 4 runs (6 atoms, 28 bands): from 32 s (98 irreducible k-points) to 62 s (1,377 irreducible k-points) on 4 vCPUs (AMD EPYC), summing to 3.1 min.", "BoltzTraP2, band interpolation and Boltzmann transport (6 atoms, 28 bands, 3,600 irreducible k-points): 2.1 min on 32 vCPUs (AMD EPYC).", "Together these used 2.8 vCPU-hours."]}}